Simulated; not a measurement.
{"material": "amorphous Er₀.₆La₀.₄O₁.₅ on GaN", "family": "amorphous insulators on GaN and silicon carbide", "design": {"channel": "GaN", "host": "Er", "guest": "La", "share": 0.4, "nitrogen": 0}, "what": "one periodic stack of amorphous Er₀.₆La₀.₄O₁.₅ and GaN(0001), with two interfaces", "formula": "Er24Ga120La16H18N120O69", "method": "Quenched from the melt with the learned potential PET-MAD, and partly relaxed in r²SCAN (our DFT code) with the channel's inner planes held. The barriers use this stack's line-up, HSE06 edges for the channel, and dielectric-dependent PBE0 edges for the vibrating glass. The channel is two mirrored halves, whose backs are capped with hydrogen and face each other across a gap.", "check_against_measurements": {"summary": "Barriers for holes were compared with 18 photoemission values from three groups, mostly of simple oxides on GaN. A change of insulator within one group's values was 0.63 eV off, against 1.03 eV for predicting no change, but among the metal oxides alone it was hardly better than predicting no change. Barriers for electrons failed the same check (1.6 eV off, no better than no change), and oxynitrides, the interface's own dipole and the other properties are unchecked.", "properties": {"barrier for holes": {"bar": "missed, with an error in a change of 0.63 eV, where 0.5 was allowed and predicting no change gives 1.03", "least_change_taken_as_resolved": "0.65 eV"}}, "failed": {"barrier for electrons": "an error in a change of 1.63 eV, against a bar of 0.50 and 1.60 for predicting no change"}}, "known_limit": "Against 12 measured cases on GaN and SiC, ten of this method's conduction edges were within about 0.8 eV, as often high as low. MgO's was about 3 eV too low, and that of an oxide of Al and Ti 1.5 eV too high. So a change in the barrier for electrons between insulators was no better than predicting none. Where our DFT code holds a lanthanide's 4f shell in the core, it uses pslibrary's PAW files with an added f projector. That projector was set by agreement with VASP, so a repeat in VASP isn't wholly independent.", "caveats": ["The learned potential treated Er as Y. DFT has Er with its 4f shell in the core, so the edges leave out any 4f levels.", "By our own rule, a cell is partly crystallised if its cations' strongest Bragg peak is over half a perfect crystal's. Glassy ones have 0.15 to 0.4 of it, and some lie between.", "The hybrid's gaps of these glasses can miss those of real films by about 2 eV either way. Silica's is 9.9 eV against a measured 8.9 (Afanas'ev and Stesmans, 2000), and MgO's barriers on GaN are 2.3 eV for holes and 0.1 for electrons, against a measured 1.2 and 2.8 (Supardan and colleagues, 2019)."], "quench_ps": 13.8, "partly_crystallised": false, "strongest_bragg_peak_of_the_cations": 0.278, "barriers_ev": {"electrons": 2.261, "holes": 0.035}, "r2scan_gap_at_one_k_point_ev": 1.587, "largest_force_left_ev_angstrom": 0.498, "structure_from_learned_potential": {"lattice_angstrom": [[9.567, 5.524, 0.0], [-9.567, 5.524, 0.0], [0.0, 0.0, 47.875]], "sites_fractional": [["Ga", 0.0006, 0.5005, 0.5779], ["Ga", 0.1656, 0.8285, 0.588], ["Ga", 0.0001, 0.0015, 0.5871], ["Ga", 0.1693, 0.3428, 0.5882], ["Ga", 0.3397, 0.671, 0.5886], ["Ga", 0.3253, 0.1642, 0.589], ["Ga", 0.5006, 0.5019, 0.5866], ["Ga", 0.6678, 0.84, 0.5775], ["Ga", 0.5034, 0.0114, 0.587], ["Ga", 0.6596, 0.3322, 0.5882], ["Ga", 0.837, 0.6721, 0.5791], ["Ga", 0.8287, 0.1666, 0.5874], ["N", 0.1707, 0.6657, 0.5723], ["N", 0.329, 0.9982, 0.5739], ["N", 0.1626, 0.1716, 0.5736], ["N", 0.3371, 0.5059, 0.5732], ["N", 0.5003, 0.8397, 0.5726], ["N", 0.4956, 0.3329, 0.5734], ["N", 0.6691, 0.6711, 0.5719], ["N", 0.836, 0.0045, 0.5718], ["N", 0.6691, 0.1742, 0.5722], ["N", 0.8312, 0.5012, 0.5732], ["N", 0.0038, 0.8367, 0.5721], ["N", 0.9971, 0.3317, 0.5725], ["Ga", 0.1697, 0.669, 0.5312], ["Ga", 0.333, 0.0008, 0.5328], ["Ga", 0.1675, 0.1682, 0.5328], ["Ga", 0.3331, 0.5004, 0.5324], ["Ga", 0.4973, 0.8342, 0.5312], ["Ga", 0.4985, 0.332, 0.5327], ["Ga", 0.665, 0.6652, 0.5299], ["Ga", 0.8364, 0.003, 0.5309], ["Ga", 0.667, 0.1674, 0.532], ["Ga", 0.8308, 0.4977, 0.5304], ["Ga", 0.0032, 0.8363, 0.5311], ["Ga", 0.0001, 0.3305, 0.5313], ["N", 0.0, 0.5, 0.5184], ["N", 0.1667, 0.8333, 0.5184], ["N", 0.0, 0.0, 0.5184], ["N", 0.1667, 0.3333, 0.5184], ["N", 0.3333, 0.6667, 0.5184], ["N", 0.3333, 0.1667, 0.5184], ["N", 0.5, 0.5, 0.5184], ["N", 0.6667, 0.8333, 0.5184], ["N", 0.5, 0.0, 0.5184], ["N", 0.6667, 0.3333, 0.5184], ["N", 0.8333, 0.6667, 0.5184], ["N", 0.8333, 0.1667, 0.5184], ["Ga", 0.0, 0.5, 0.4776], ["Ga", 0.1667, 0.8333, 0.4776], ["Ga", 0.0, 0.0, 0.4776], ["Ga", 0.1667, 0.3333, 0.4776], ["Ga", 0.3333, 0.6667, 0.4776], ["Ga", 0.3333, 0.1667, 0.4776], ["Ga", 0.5, 0.5, 0.4776], ["Ga", 0.6667, 0.8333, 0.4776], ["Ga", 0.5, 0.0, 0.4776], ["Ga", 0.6667, 0.3333, 0.4776], ["Ga", 0.8333, 0.6667, 0.4776], ["Ga", 0.8333, 0.1667, 0.4776], ["N", 0.1667, 0.6667, 0.4642], ["N", 0.3333, 1.0, 0.4642], ["N", 0.1667, 0.1667, 0.4642], ["N", 0.3333, 0.5, 0.4642], ["N", 0.5, 0.8333, 0.4642], ["N", 0.5, 0.3333, 0.4642], ["N", 0.6667, 0.6667, 0.4642], ["N", 0.8333, 1.0, 0.4642], ["N", 0.6667, 0.1667, 0.4642], ["N", 0.8333, 0.5, 0.4642], ["N", 0.0, 0.8333, 0.4642], ["N", 1.0, 0.3333, 0.4642], ["Ga", 0.1667, 0.6667, 0.4233], ["Ga", 0.3333, 1.0, 0.4233], ["Ga", 0.1667, 0.1667, 0.4233], ["Ga", 0.3333, 0.5, 0.4233], ["Ga", 0.5, 0.8333, 0.4233], ["Ga", 0.5, 0.3333, 0.4233], ["Ga", 0.6667, 0.6667, 0.4233], ["Ga", 0.8333, 1.0, 0.4233], ["Ga", 0.6667, 0.1667, 0.4233], ["Ga", 0.8333, 0.5, 0.4233], ["Ga", 0.0, 0.8333, 0.4233], ["Ga", 1.0, 0.3333, 0.4233], ["N", 0.0, 0.5, 0.4099], ["N", 0.1667, 0.8333, 0.4099], ["N", 0.0, 0.0, 0.4099], ["N", 0.1667, 0.3333, 0.4099], ["N", 0.3333, 0.6667, 0.4099], ["N", 0.3333, 0.1667, 0.4099], ["N", 0.5, 0.5, 0.4099], ["N", 0.6667, 0.8333, 0.4099], ["N", 0.5, 0.0, 0.4099], ["N", 0.6667, 0.3333, 0.4099], ["N", 0.8333, 0.6667, 0.4099], ["N", 0.8333, 0.1667, 0.4099], ["Ga", 0.0, 0.5, 0.3691], ["Ga", 0.1667, 0.8333, 0.3691], ["Ga", 0.0, 0.0, 0.3691], ["Ga", 0.1667, 0.3333, 0.3691], ["Ga", 0.3333, 0.6667, 0.3691], ["Ga", 0.3333, 0.1667, 0.3691], ["Ga", 0.5, 0.5, 0.3691], ["Ga", 0.6667, 0.8333, 0.3691], ["Ga", 0.5, 0.0, 0.3691], ["Ga", 0.6667, 0.3333, 0.3691], ["Ga", 0.8333, 0.6667, 0.3691], ["Ga", 0.8333, 0.1667, 0.3691], ["N", 0.1667, 0.6667, 0.3557], ["N", 0.3333, 1.0, 0.3557], ["N", 0.1667, 0.1667, 0.3557], ["N", 0.3333, 0.5, 0.3557], ["N", 0.5, 0.8333, 0.3557], ["N", 0.5, 0.3333, 0.3557], ["N", 0.6667, 0.6667, 0.3557], ["N", 0.8333, 1.0, 0.3557], ["N", 0.6667, 0.1667, 0.3557], ["N", 0.8333, 0.5, 0.3557], ["N", 0.0, 0.8333, 0.3557], ["N", 1.0, 0.3333, 0.3557], ["H", 0.3333, 1.0, 0.3344], ["H", 0.1667, 0.1667, 0.3344], ["H", 0.3333, 0.5, 0.3344], ["H", 0.5, 0.8333, 0.3344], ["H", 0.6667, 0.6667, 0.3344], ["H", 0.6667, 0.1667, 0.3344], ["H", 0.8333, 0.5, 0.3344], ["H", 0.0, 0.8333, 0.3344], ["H", 1.0, 0.3333, 0.3344], ["Ga", 0.0023, 0.4977, 0.9946], ["Ga", 0.166, 0.8339, 0.9969], ["Ga", 0.0002, 0.9969, 0.999], ["Ga", 0.1683, 0.3313, 0.0086], ["Ga", 0.3334, 0.6672, 0.009], ["Ga", 0.3411, 0.1625, 0.0005], ["Ga", 0.4879, 0.4871, 0.0015], ["Ga", 0.6659, 0.8253, 0.9981], ["Ga", 0.4984, 0.9929, 0.9966], ["Ga", 0.6662, 0.3304, 0.9981], ["Ga", 0.8318, 0.6602, 0.9973], ["Ga", 0.829, 0.1602, 0.0071], ["N", 0.1634, 0.6636, 0.0121], ["N", 0.3339, 0.992, 0.013], ["N", 0.1701, 0.1647, 0.0137], ["N", 0.3294, 0.4995, 0.017], ["N", 0.5035, 0.8314, 0.0135], ["N", 0.5027, 0.33, 0.0144], ["N", 0.6621, 0.6569, 0.0124], ["N", 0.8318, 0.9943, 0.0133], ["N", 0.6625, 0.1607, 0.013], ["N", 0.8378, 0.496, 0.0117], ["N", 0.9979, 0.8293, 0.0123], ["N", 0.9985, 0.3305, 0.0126], ["Ga", 0.1632, 0.6667, 0.0542], ["Ga", 0.3332, 0.9978, 0.0536], ["Ga", 0.1673, 0.1635, 0.0551], ["Ga", 0.3351, 0.5005, 0.0574], ["Ga", 0.5035, 0.8365, 0.0548], ["Ga", 0.5009, 0.3327, 0.0545], ["Ga", 0.6671, 0.6655, 0.0534], ["Ga", 0.8333, 0.9971, 0.0548], ["Ga", 0.6634, 0.1663, 0.0544], ["Ga", 0.8335, 0.4998, 0.0528], ["Ga", 0.9995, 0.8316, 0.0532], ["Ga", 0.9991, 0.3353, 0.0555], ["N", 0.0, 0.5, 0.0676], ["N", 0.1667, 0.8333, 0.0676], ["N", 0.0, 0.0, 0.0676], ["N", 0.1667, 0.3333, 0.0676], ["N", 0.3333, 0.6667, 0.0676], ["N", 0.3333, 0.1667, 0.0676], ["N", 0.5, 0.5, 0.0676], ["N", 0.6667, 0.8333, 0.0676], ["N", 0.5, 0.0, 0.0676], ["N", 0.6667, 0.3333, 0.0676], ["N", 0.8333, 0.6667, 0.0676], ["N", 0.8333, 0.1667, 0.0676], ["Ga", 0.0, 0.5, 0.1085], ["Ga", 0.1667, 0.8333, 0.1085], ["Ga", 0.0, 0.0, 0.1085], ["Ga", 0.1667, 0.3333, 0.1085], ["Ga", 0.3333, 0.6667, 0.1085], ["Ga", 0.3333, 0.1667, 0.1085], ["Ga", 0.5, 0.5, 0.1085], ["Ga", 0.6667, 0.8333, 0.1085], ["Ga", 0.5, 0.0, 0.1085], ["Ga", 0.6667, 0.3333, 0.1085], ["Ga", 0.8333, 0.6667, 0.1085], ["Ga", 0.8333, 0.1667, 0.1085], ["N", 0.1667, 0.6667, 0.1219], ["N", 0.3333, 1.0, 0.1219], ["N", 0.1667, 0.1667, 0.1219], ["N", 0.3333, 0.5, 0.1219], ["N", 0.5, 0.8333, 0.1219], ["N", 0.5, 0.3333, 0.1219], ["N", 0.6667, 0.6667, 0.1219], ["N", 0.8333, 1.0, 0.1219], ["N", 0.6667, 0.1667, 0.1219], ["N", 0.8333, 0.5, 0.1219], ["N", 0.0, 0.8333, 0.1219], ["N", 1.0, 0.3333, 0.1219], ["Ga", 0.1667, 0.6667, 0.1627], ["Ga", 0.3333, 1.0, 0.1627], ["Ga", 0.1667, 0.1667, 0.1627], ["Ga", 0.3333, 0.5, 0.1627], ["Ga", 0.5, 0.8333, 0.1627], ["Ga", 0.5, 0.3333, 0.1627], ["Ga", 0.6667, 0.6667, 0.1627], ["Ga", 0.8333, 1.0, 0.1627], ["Ga", 0.6667, 0.1667, 0.1627], ["Ga", 0.8333, 0.5, 0.1627], ["Ga", 0.0, 0.8333, 0.1627], ["Ga", 1.0, 0.3333, 0.1627], ["N", 0.0, 0.5, 0.1761], ["N", 0.1667, 0.8333, 0.1761], ["N", 0.0, 0.0, 0.1761], ["N", 0.1667, 0.3333, 0.1761], ["N", 0.3333, 0.6667, 0.1761], ["N", 0.3333, 0.1667, 0.1761], ["N", 0.5, 0.5, 0.1761], ["N", 0.6667, 0.8333, 0.1761], ["N", 0.5, 0.0, 0.1761], ["N", 0.6667, 0.3333, 0.1761], ["N", 0.8333, 0.6667, 0.1761], ["N", 0.8333, 0.1667, 0.1761], ["Ga", 0.0, 0.5, 0.217], ["Ga", 0.1667, 0.8333, 0.217], ["Ga", 0.0, 0.0, 0.217], ["Ga", 0.1667, 0.3333, 0.217], ["Ga", 0.3333, 0.6667, 0.217], ["Ga", 0.3333, 0.1667, 0.217], ["Ga", 0.5, 0.5, 0.217], ["Ga", 0.6667, 0.8333, 0.217], ["Ga", 0.5, 0.0, 0.217], ["Ga", 0.6667, 0.3333, 0.217], ["Ga", 0.8333, 0.6667, 0.217], ["Ga", 0.8333, 0.1667, 0.217], ["N", 0.1667, 0.6667, 0.2304], ["N", 0.3333, 1.0, 0.2304], ["N", 0.1667, 0.1667, 0.2304], ["N", 0.3333, 0.5, 0.2304], ["N", 0.5, 0.8333, 0.2304], ["N", 0.5, 0.3333, 0.2304], ["N", 0.6667, 0.6667, 0.2304], ["N", 0.8333, 1.0, 0.2304], ["N", 0.6667, 0.1667, 0.2304], ["N", 0.8333, 0.5, 0.2304], ["N", 0.0, 0.8333, 0.2304], ["N", 1.0, 0.3333, 0.2304], ["H", 0.3333, 1.0, 0.2517], ["H", 0.1667, 0.1667, 0.2517], ["H", 0.3333, 0.5, 0.2517], ["H", 0.5, 0.8333, 0.2517], ["H", 0.6667, 0.6667, 0.2517], ["H", 0.6667, 0.1667, 0.2517], ["H", 0.8333, 0.5, 0.2517], ["H", 0.0, 0.8333, 0.2517], ["H", 1.0, 0.3333, 0.2517], ["Er", 0.0623, 0.8784, 0.6558], ["O", 0.6523, 0.6476, 0.8027], ["O", 0.5131, 0.3498, 0.8198], ["O", 0.13, 0.0929, 0.8467], ["O", 0.1051, 0.8773, 0.7361], ["O", 0.6644, 0.3151, 0.9607], ["O", 0.6951, 0.326, 0.778], ["La", 0.7476, 0.5925, 0.7036], ["La", 0.017, 0.1674, 0.6515], ["Er", 0.7055, 0.2194, 0.6532], ["Er", 0.3695, 0.5791, 0.8768], ["O", 0.4681, 0.6984, 0.9167], ["La", 0.6589, 0.8299, 0.8316], ["O", 0.9474, 0.644, 0.9005], ["O", 0.5609, 0.6028, 0.8586], ["O", 0.2658, 0.1074, 0.9098], ["O", 0.9307, 0.358, 0.6655], ["La", 0.7853, 0.1294, 0.7829], ["O", 0.1983, 0.5205, 0.6935], ["Er", 0.753, 0.6176, 0.8752], ["La", 0.2688, 0.7236, 0.9319], ["O", 0.2749, 0.4032, 0.8474], ["O", 0.9743, 0.9694, 0.6242], ["O", 0.0997, 0.2678, 0.7299], ["Er", 0.6766, 0.7504, 0.7615], ["O", 0.0021, 0.129, 0.9069], ["O", 0.7905, 0.8101, 0.9041], ["Er", 0.6687, 0.9731, 0.7108], ["O", 0.6587, 0.3479, 0.6259], ["O", 0.348, 0.1566, 0.9633], ["O", 0.2549, 0.3227, 0.7926], ["O", 0.1713, 0.5678, 0.8936], ["O", 0.8234, 0.1484, 0.6248], ["O", 0.2979, 0.3872, 0.9044], ["O", 0.8733, 0.0512, 0.8232], ["O", 0.8919, 0.4887, 0.7223], ["O", 0.6984, 0.9947, 0.8727], ["La", 0.481, 0.1348, 0.928], ["La", 0.411, 0.9381, 0.8555], ["Er", 0.4174, 0.6439, 0.7111], ["O", 0.644, 0.4614, 0.9096], ["O", 0.0262, 0.4904, 0.957], ["La", 0.4659, 0.3406, 0.6538], ["O", 0.6116, 0.1128, 0.8217], ["Er", 0.3193, 0.9583, 0.718], ["O", 0.8798, 0.8067, 0.8479], ["O", 0.5281, 0.0468, 0.624], ["O", 0.1688, 0.6129, 0.7619], ["O", 0.8259, 0.6496, 0.9588], ["Er", 0.73, 0.237, 0.8602], ["Er", 0.9672, 0.3429, 0.7095], ["O", 0.8766, 0.0923, 0.6913], ["La", 0.6509, 0.9282, 0.9206], ["Er", 0.0866, 0.89, 0.8238], ["O", 0.7637, 0.1831, 0.7328], ["Er", 0.0029, 0.6641, 0.7544], ["O", 0.6036, 0.8752, 0.7874], ["O", 0.6292, 0.3567, 0.688], ["O", 0.3089, 0.9593, 0.8071], ["O", 0.014, 0.0183, 0.9618], ["Er", 0.0162, 0.0482, 0.7229], ["O", 0.6526, 0.7512, 0.7164], ["O", 0.4027, 0.4458, 0.9671], ["Er", 0.9145, 0.9988, 0.8697], ["O", 0.4307, 0.8472, 0.7309], ["La", 0.0388, 0.5892, 0.8572], ["O", 0.1692, 0.824, 0.8565], ["La", 0.992, 0.849, 0.9299], ["O", 0.1605, 0.8209, 0.9589], ["O", 0.4474, 0.1317, 0.7477], ["O", 0.4222, 0.5985, 0.7586], ["La", 0.2101, 0.2269, 0.9409], ["O", 0.7746, 0.6157, 0.7538], ["Er", 0.0822, 0.2524, 0.8243], ["O", 0.5122, 0.5383, 0.681], ["O", 0.3011, 0.1633, 0.6262], ["O", 0.8358, 0.7352, 0.6656], ["O", 0.8153, 0.2919, 0.9059], ["O", 0.1574, 0.3786, 0.6251], ["La", 0.139, 0.5581, 0.6516], ["O", 0.5031, 0.9697, 0.9591], ["Er", 0.7499, 0.5154, 0.8029], ["La", 0.3448, 0.2482, 0.8704], ["O", 0.6691, 0.8143, 0.9608], ["O", 0.8297, 0.9738, 0.7497], ["O", 0.9989, 0.3175, 0.7895], ["O", 0.2263, 0.843, 0.6781], ["O", 0.7984, 0.4697, 0.8477], ["Er", 0.6547, 0.2917, 0.7326], ["O", 0.9732, 0.3244, 0.8571], ["O", 0.9804, 0.6795, 0.8014], ["O", 0.3588, 0.7016, 0.626], ["O", 0.5507, 0.0644, 0.6849], ["O", 0.5134, 0.1669, 0.8756], ["Er", 0.6253, 0.7093, 0.6536], ["O", 0.4116, 0.908, 0.9051], ["O", 0.1151, 0.0604, 0.6817], ["O", 0.129, 0.7739, 0.6241], ["Er", 0.0284, 0.3323, 0.9], ["La", 0.5814, 0.5886, 0.9375], ["Er", 0.4347, 0.4872, 0.814], ["O", 0.5271, 0.807, 0.6754], ["Er", 0.1864, 0.4181, 0.763], ["O", 0.5377, 0.5381, 0.6234], ["La", 0.3691, 0.7889, 0.7801], ["Er", 0.4123, 0.892, 0.6542], ["O", 0.4019, 0.7267, 0.8362], ["Er", 0.8279, 0.4645, 0.932], ["Er", 0.4808, 0.1724, 0.795]]}, "structure_after_r2scan": {"lattice_angstrom": [[9.567, 5.524, 0.0], [-9.567, 5.524, 0.0], [0.0, 0.0, 47.875]], "sites_fractional": [["Ga", 0.0022, 0.5041, 0.5799], ["Ga", 0.1575, 0.823, 0.5875], ["Ga", 0.0004, 0.0018, 0.587], ["Ga", 0.17, 0.3446, 0.5887], ["Ga", 0.3366, 0.6718, 0.5882], ["Ga", 0.3256, 0.1665, 0.5895], ["Ga", 0.5074, 0.5075, 0.5884], ["Ga", 0.6708, 0.8385, 0.5791], ["Ga", 0.5034, 0.0101, 0.5876], ["Ga", 0.6626, 0.3332, 0.5886], ["Ga", 0.8499, 0.676, 0.584], ["Ga", 0.8296, 0.1677, 0.5877], ["N", 0.171, 0.6672, 0.5713], ["N", 0.3274, 0.9968, 0.5751], ["N", 0.1633, 0.1733, 0.5738], ["N", 0.3406, 0.5077, 0.574], ["N", 0.503, 0.8393, 0.5732], ["N", 0.4977, 0.3352, 0.5742], ["N", 0.6775, 0.6724, 0.573], ["N", 0.8363, 0.0055, 0.5721], ["N", 0.6684, 0.1732, 0.5724], ["N", 0.8322, 0.5019, 0.5733], ["N", 0.0047, 0.8415, 0.571], ["N", 0.998, 0.3344, 0.5727], ["Ga", 0.1689, 0.6685, 0.5311], ["Ga", 0.3322, 0.0002, 0.5335], ["Ga", 0.167, 0.1682, 0.5331], ["Ga", 0.3339, 0.5006, 0.5331], ["Ga", 0.4982, 0.8344, 0.5318], ["Ga", 0.4989, 0.3327, 0.5333], ["Ga", 0.6671, 0.6653, 0.5313], ["Ga", 0.8362, 0.0028, 0.5314], ["Ga", 0.667, 0.1676, 0.5324], ["Ga", 0.831, 0.4989, 0.5314], ["Ga", 0.0014, 0.8354, 0.5311], ["Ga", 0.0001, 0.3316, 0.5319], ["N", 0.0, 0.5, 0.5184], ["N", 0.1667, 0.8333, 0.5184], ["N", 0.0, 0.0, 0.5184], ["N", 0.1667, 0.3333, 0.5184], ["N", 0.3333, 0.6667, 0.5184], ["N", 0.3333, 0.1667, 0.5184], ["N", 0.5, 0.5, 0.5184], ["N", 0.6667, 0.8333, 0.5184], ["N", 0.5, 0.0, 0.5184], ["N", 0.6667, 0.3333, 0.5184], ["N", 0.8333, 0.6667, 0.5184], ["N", 0.8333, 0.1667, 0.5184], ["Ga", 0.0, 0.5, 0.4776], ["Ga", 0.1667, 0.8333, 0.4776], ["Ga", 0.0, 0.0, 0.4776], ["Ga", 0.1667, 0.3333, 0.4776], ["Ga", 0.3333, 0.6667, 0.4776], ["Ga", 0.3333, 0.1667, 0.4776], ["Ga", 0.5, 0.5, 0.4776], ["Ga", 0.6667, 0.8333, 0.4776], ["Ga", 0.5, 0.0, 0.4776], ["Ga", 0.6667, 0.3333, 0.4776], ["Ga", 0.8333, 0.6667, 0.4776], ["Ga", 0.8333, 0.1667, 0.4776], ["N", 0.1667, 0.6667, 0.4642], ["N", 0.3333, 1.0, 0.4642], ["N", 0.1667, 0.1667, 0.4642], ["N", 0.3333, 0.5, 0.4642], ["N", 0.5, 0.8333, 0.4642], ["N", 0.5, 0.3333, 0.4642], ["N", 0.6667, 0.6667, 0.4642], ["N", 0.8333, 1.0, 0.4642], ["N", 0.6667, 0.1667, 0.4642], ["N", 0.8333, 0.5, 0.4642], ["N", 0.0, 0.8333, 0.4642], ["N", 1.0, 0.3333, 0.4642], ["Ga", 0.1667, 0.6667, 0.4233], ["Ga", 0.3333, 1.0, 0.4233], ["Ga", 0.1667, 0.1667, 0.4233], ["Ga", 0.3333, 0.5, 0.4233], ["Ga", 0.5, 0.8333, 0.4233], ["Ga", 0.5, 0.3333, 0.4233], ["Ga", 0.6667, 0.6667, 0.4233], ["Ga", 0.8333, 1.0, 0.4233], ["Ga", 0.6667, 0.1667, 0.4233], ["Ga", 0.8333, 0.5, 0.4233], ["Ga", 0.0, 0.8333, 0.4233], ["Ga", 1.0, 0.3333, 0.4233], ["N", 0.0, 0.5, 0.4099], ["N", 0.1667, 0.8333, 0.4099], ["N", 0.0, 0.0, 0.4099], ["N", 0.1667, 0.3333, 0.4099], ["N", 0.3333, 0.6667, 0.4099], ["N", 0.3333, 0.1667, 0.4099], ["N", 0.5, 0.5, 0.4099], ["N", 0.6667, 0.8333, 0.4099], ["N", 0.5, 0.0, 0.4099], ["N", 0.6667, 0.3333, 0.4099], ["N", 0.8333, 0.6667, 0.4099], ["N", 0.8333, 0.1667, 0.4099], ["Ga", 0.0, 0.5, 0.3691], ["Ga", 0.1667, 0.8333, 0.3691], ["Ga", 0.0, 0.0, 0.3691], ["Ga", 0.1667, 0.3333, 0.3691], ["Ga", 0.3333, 0.6667, 0.3691], ["Ga", 0.3333, 0.1667, 0.3691], ["Ga", 0.5, 0.5, 0.3691], ["Ga", 0.6667, 0.8333, 0.3691], ["Ga", 0.5, 0.0, 0.3691], ["Ga", 0.6667, 0.3333, 0.3691], ["Ga", 0.8333, 0.6667, 0.3691], ["Ga", 0.8333, 0.1667, 0.3691], ["N", 0.1667, 0.6667, 0.3557], ["N", 0.3333, 1.0, 0.3557], ["N", 0.1667, 0.1667, 0.3557], ["N", 0.3333, 0.5, 0.3557], ["N", 0.5, 0.8333, 0.3557], ["N", 0.5, 0.3333, 0.3557], ["N", 0.6667, 0.6667, 0.3557], ["N", 0.8333, 1.0, 0.3557], ["N", 0.6667, 0.1667, 0.3557], ["N", 0.8333, 0.5, 0.3557], ["N", 0.0, 0.8333, 0.3557], ["N", 1.0, 0.3333, 0.3557], ["H", 0.3333, 1.0, 0.3344], ["H", 0.1667, 0.1667, 0.3344], ["H", 0.3333, 0.5, 0.3344], ["H", 0.5, 0.8333, 0.3344], ["H", 0.6667, 0.6667, 0.3344], ["H", 0.6667, 0.1667, 0.3344], ["H", 0.8333, 0.5, 0.3344], ["H", 0.0, 0.8333, 0.3344], ["H", 1.0, 0.3333, 0.3344], ["Ga", 0.0022, 0.4994, 0.9942], ["Ga", 0.1643, 0.8354, 0.9964], ["Ga", 0.0021, 0.0033, 1.0], ["Ga", 0.185, 0.3409, 0.0028], ["Ga", 0.3341, 0.6713, 0.0078], ["Ga", 0.3408, 0.1641, 0.9992], ["Ga", 0.4839, 0.4875, 0.0022], ["Ga", 0.6659, 0.8256, 0.9965], ["Ga", 0.5042, 0.9994, 0.9961], ["Ga", 0.6674, 0.3324, 0.9979], ["Ga", 0.8267, 0.6574, 0.9985], ["Ga", 0.8346, 0.1644, 0.0056], ["N", 0.1632, 0.6659, 0.0119], ["N", 0.3355, 0.9942, 0.0123], ["N", 0.1735, 0.169, 0.0136], ["N", 0.3326, 0.5074, 0.018], ["N", 0.5051, 0.835, 0.0127], ["N", 0.5026, 0.3313, 0.014], ["N", 0.6587, 0.6572, 0.0126], ["N", 0.8297, 0.9948, 0.0133], ["N", 0.668, 0.1656, 0.0131], ["N", 0.8383, 0.4963, 0.0122], ["N", 0.9956, 0.831, 0.0123], ["N", 0.0077, 0.3337, 0.0109], ["Ga", 0.1634, 0.6668, 0.0537], ["Ga", 0.3335, 0.9985, 0.0529], ["Ga", 0.1679, 0.1661, 0.0543], ["Ga", 0.3339, 0.5004, 0.0573], ["Ga", 0.5035, 0.8365, 0.054], ["Ga", 0.5007, 0.3325, 0.0541], ["Ga", 0.6662, 0.6657, 0.0533], ["Ga", 0.8326, 0.9975, 0.0543], ["Ga", 0.6646, 0.1667, 0.054], ["Ga", 0.8337, 0.4995, 0.0528], ["Ga", 0.9993, 0.8322, 0.053], ["Ga", 0.002, 0.3357, 0.0538], ["N", 0.0, 0.5, 0.0676], ["N", 0.1667, 0.8333, 0.0676], ["N", 0.0, 0.0, 0.0676], ["N", 0.1667, 0.3333, 0.0676], ["N", 0.3333, 0.6667, 0.0676], ["N", 0.3333, 0.1667, 0.0676], ["N", 0.5, 0.5, 0.0676], ["N", 0.6667, 0.8333, 0.0676], ["N", 0.5, 0.0, 0.0676], ["N", 0.6667, 0.3333, 0.0676], ["N", 0.8333, 0.6667, 0.0676], ["N", 0.8333, 0.1667, 0.0676], ["Ga", 0.0, 0.5, 0.1085], ["Ga", 0.1667, 0.8333, 0.1085], ["Ga", 0.0, 0.0, 0.1085], ["Ga", 0.1667, 0.3333, 0.1085], ["Ga", 0.3333, 0.6667, 0.1085], ["Ga", 0.3333, 0.1667, 0.1085], ["Ga", 0.5, 0.5, 0.1085], ["Ga", 0.6667, 0.8333, 0.1085], ["Ga", 0.5, 0.0, 0.1085], ["Ga", 0.6667, 0.3333, 0.1085], ["Ga", 0.8333, 0.6667, 0.1085], ["Ga", 0.8333, 0.1667, 0.1085], ["N", 0.1667, 0.6667, 0.1219], ["N", 0.3333, 1.0, 0.1219], ["N", 0.1667, 0.1667, 0.1219], ["N", 0.3333, 0.5, 0.1219], ["N", 0.5, 0.8333, 0.1219], ["N", 0.5, 0.3333, 0.1219], ["N", 0.6667, 0.6667, 0.1219], ["N", 0.8333, 1.0, 0.1219], ["N", 0.6667, 0.1667, 0.1219], ["N", 0.8333, 0.5, 0.1219], ["N", 0.0, 0.8333, 0.1219], ["N", 1.0, 0.3333, 0.1219], ["Ga", 0.1667, 0.6667, 0.1627], ["Ga", 0.3333, 1.0, 0.1627], ["Ga", 0.1667, 0.1667, 0.1627], ["Ga", 0.3333, 0.5, 0.1627], ["Ga", 0.5, 0.8333, 0.1627], ["Ga", 0.5, 0.3333, 0.1627], ["Ga", 0.6667, 0.6667, 0.1627], ["Ga", 0.8333, 1.0, 0.1627], ["Ga", 0.6667, 0.1667, 0.1627], ["Ga", 0.8333, 0.5, 0.1627], ["Ga", 0.0, 0.8333, 0.1627], ["Ga", 1.0, 0.3333, 0.1627], ["N", 0.0, 0.5, 0.1761], ["N", 0.1667, 0.8333, 0.1761], ["N", 0.0, 0.0, 0.1761], ["N", 0.1667, 0.3333, 0.1761], ["N", 0.3333, 0.6667, 0.1761], ["N", 0.3333, 0.1667, 0.1761], ["N", 0.5, 0.5, 0.1761], ["N", 0.6667, 0.8333, 0.1761], ["N", 0.5, 0.0, 0.1761], ["N", 0.6667, 0.3333, 0.1761], ["N", 0.8333, 0.6667, 0.1761], ["N", 0.8333, 0.1667, 0.1761], ["Ga", 0.0, 0.5, 0.217], ["Ga", 0.1667, 0.8333, 0.217], ["Ga", 0.0, 0.0, 0.217], ["Ga", 0.1667, 0.3333, 0.217], ["Ga", 0.3333, 0.6667, 0.217], ["Ga", 0.3333, 0.1667, 0.217], ["Ga", 0.5, 0.5, 0.217], ["Ga", 0.6667, 0.8333, 0.217], ["Ga", 0.5, 0.0, 0.217], ["Ga", 0.6667, 0.3333, 0.217], ["Ga", 0.8333, 0.6667, 0.217], ["Ga", 0.8333, 0.1667, 0.217], ["N", 0.1667, 0.6667, 0.2304], ["N", 0.3333, 1.0, 0.2304], ["N", 0.1667, 0.1667, 0.2304], ["N", 0.3333, 0.5, 0.2304], ["N", 0.5, 0.8333, 0.2304], ["N", 0.5, 0.3333, 0.2304], ["N", 0.6667, 0.6667, 0.2304], ["N", 0.8333, 1.0, 0.2304], ["N", 0.6667, 0.1667, 0.2304], ["N", 0.8333, 0.5, 0.2304], ["N", 0.0, 0.8333, 0.2304], ["N", 1.0, 0.3333, 0.2304], ["H", 0.3333, 1.0, 0.2517], ["H", 0.1667, 0.1667, 0.2517], ["H", 0.3333, 0.5, 0.2517], ["H", 0.5, 0.8333, 0.2517], ["H", 0.6667, 0.6667, 0.2517], ["H", 0.6667, 0.1667, 0.2517], ["H", 0.8333, 0.5, 0.2517], ["H", 0.0, 0.8333, 0.2517], ["H", 1.0, 0.3333, 0.2517], ["Er", 0.0505, 0.8644, 0.6553], ["O", 0.6351, 0.6387, 0.8008], ["O", 0.5095, 0.3501, 0.8194], ["O", 0.1191, 0.0871, 0.8471], ["O", 0.1436, 0.8363, 0.7406], ["O", 0.6615, 0.3183, 0.9606], ["O", 0.667, 0.3362, 0.773], ["La", 0.7568, 0.5759, 0.7087], ["La", 0.0189, 0.1649, 0.6511], ["Er", 0.7056, 0.2124, 0.6539], ["Er", 0.362, 0.5746, 0.8762], ["O", 0.4407, 0.6888, 0.9163], ["La", 0.6498, 0.8222, 0.831], ["O", 0.9483, 0.6616, 0.9069], ["O", 0.5561, 0.5931, 0.8583], ["O", 0.2712, 0.111, 0.9075], ["O", 0.9225, 0.3501, 0.6667], ["La", 0.7828, 0.1188, 0.7822], ["O", 0.1875, 0.5165, 0.6951], ["Er", 0.7602, 0.6236, 0.8752], ["La", 0.2093, 0.7224, 0.9227], ["O", 0.2624, 0.4008, 0.8472], ["O", 0.9746, 0.9651, 0.6243], ["O", 0.0846, 0.2631, 0.7314], ["Er", 0.6579, 0.738, 0.7596], ["O", 0.0001, 0.1399, 0.9048], ["O", 0.7786, 0.8139, 0.901], ["Er", 0.6621, 0.9589, 0.7099], ["O", 0.6684, 0.3451, 0.6264], ["O", 0.3477, 0.1589, 0.962], ["O", 0.25, 0.3217, 0.793], ["O", 0.1517, 0.5488, 0.8881], ["O", 0.8239, 0.147, 0.625], ["O", 0.3348, 0.4003, 0.9052], ["O", 0.8674, 0.0438, 0.8214], ["O", 0.9003, 0.4854, 0.7258], ["O", 0.693, 0.0005, 0.8714], ["La", 0.4863, 0.1427, 0.9268], ["La", 0.4012, 0.9353, 0.8547], ["Er", 0.4101, 0.6249, 0.71], ["O", 0.6454, 0.4711, 0.9092], ["O", 0.0144, 0.4936, 0.9561], ["La", 0.4758, 0.3387, 0.6541], ["O", 0.6109, 0.1204, 0.8185], ["Er", 0.3177, 0.9327, 0.7146], ["O", 0.8706, 0.8079, 0.8475], ["O", 0.529, 0.0451, 0.6246], ["O", 0.174, 0.6086, 0.7735], ["O", 0.8027, 0.631, 0.9608], ["Er", 0.7211, 0.2361, 0.8585], ["Er", 0.9581, 0.3376, 0.7102], ["O", 0.8715, 0.0876, 0.6906], ["La", 0.6229, 0.9133, 0.9194], ["Er", 0.0759, 0.8851, 0.8266], ["O", 0.7592, 0.1721, 0.7317], ["Er", 0.0054, 0.6448, 0.7592], ["O", 0.5904, 0.8651, 0.7856], ["O", 0.6326, 0.3421, 0.6892], ["O", 0.3006, 0.9699, 0.8095], ["O", 0.0058, 0.0338, 0.9632], ["Er", 0.9958, 0.052, 0.7208], ["O", 0.6513, 0.7405, 0.7131], ["O", 0.3605, 0.4241, 0.9705], ["Er", 0.9033, 0.0007, 0.8695], ["O", 0.4274, 0.8259, 0.7261], ["La", 0.0436, 0.5681, 0.8437], ["O", 0.1523, 0.798, 0.8557], ["La", 0.9402, 0.8346, 0.935], ["O", 0.1441, 0.8206, 0.959], ["O", 0.4439, 0.0798, 0.7497], ["O", 0.4173, 0.5772, 0.7534], ["La", 0.1999, 0.215, 0.9374], ["O", 0.794, 0.6393, 0.7559], ["Er", 0.0761, 0.2427, 0.824], ["O", 0.4987, 0.5165, 0.6825], ["O", 0.2999, 0.1711, 0.6266], ["O", 0.8457, 0.7214, 0.67], ["O", 0.7989, 0.2972, 0.9041], ["O", 0.1508, 0.3789, 0.6253], ["La", 0.1249, 0.5562, 0.6534], ["O", 0.5306, 0.9948, 0.959], ["Er", 0.7364, 0.5158, 0.8018], ["La", 0.3486, 0.2523, 0.869], ["O", 0.6677, 0.8022, 0.9593], ["O", 0.8118, 0.9599, 0.747], ["O", 0.9949, 0.315, 0.7903], ["O", 0.2217, 0.8295, 0.6727], ["O", 0.7994, 0.4714, 0.8465], ["Er", 0.627, 0.2511, 0.7312], ["O", 0.9548, 0.3048, 0.8549], ["O", 0.9718, 0.6696, 0.8044], ["O", 0.3262, 0.7087, 0.6245], ["O", 0.545, 0.0554, 0.6856], ["O", 0.5122, 0.1694, 0.8735], ["Er", 0.6393, 0.6972, 0.6604], ["O", 0.4041, 0.9129, 0.9046], ["O", 0.0997, 0.0393, 0.6828], ["O", 0.0504, 0.7282, 0.6185], ["Er", 0.0015, 0.33, 0.8976], ["La", 0.5381, 0.5613, 0.9351], ["Er", 0.4267, 0.4817, 0.8149], ["O", 0.5381, 0.8052, 0.6726], ["Er", 0.1855, 0.4178, 0.764], ["O", 0.5515, 0.5499, 0.6251], ["La", 0.3663, 0.8217, 0.7766], ["Er", 0.4223, 0.8871, 0.654], ["O", 0.3996, 0.7271, 0.8395], ["Er", 0.819, 0.4687, 0.9322], ["Er", 0.4771, 0.1731, 0.7951]]}, "definitions": "The barrier for holes is the channel's valence edge less the insulator's, and that for electrons is the insulator's conduction edge less the channel's. By our own rule, the glass's valence edge passes over one filled level for every 20 anions, which in oxides usually puts it 0.2 to 0.7 eV under the highest, and with nitrogen can put it further. Its conduction edge passes over up to as many empty levels that are spread over fewer than ten atoms.", "run_times": ["r²SCAN and HSE06 on the channel's crystal in our DFT code (4 atoms): 11 s on 16 vCPUs (Intel Xeon).", "melt, quench and vibrations of the glass with PET-MAD, 6 runs (95 atoms): 1,516 to 1,742 s each on 4 vCPUs (AMD EPYC).", "r²SCAN relaxation of the glass in our DFT code, 6 runs (95 atoms): 236 to 958 s each on 16 vCPUs (Intel Xeon).", "levels of the glass in our DFT code, once with HSE06 and twice with dielectric-dependent PBE0, 6 runs (95 atoms): 348 to 632 s each on 16 vCPUs (Intel Xeon).", "melt and quench of the insulator on the channel with PET-MAD, 10 runs (277 atoms): 1,313 to 5,399 s each on 16 vCPUs (AMD EPYC).", "r²SCAN relaxation of the stack in our DFT code, 10 runs (367 atoms): 609 to 1,323 s each on 16 vCPUs (Intel Xeon)."]}